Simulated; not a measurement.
{"series": "Guests put into the same voids of amorphous Ru₅₀Zr₅₀, in which only the guest changes", "guest": "Zr", "host": "amorphous Ru₅₀Zr₅₀", "what": "One extra Zr atom, put in turn into each cell's roomiest void and the roomiest that lies 4.5 Å or more from that, and the lowest way that was found out of the place in which it comes to rest. That can be the site of a host atom, which it has pushed away. These are single hops, often uphill or with neighbours moving too, and not a path across the film.", "method": "Plane-wave PAW DFT in our DFT code, in neutral cells at the host's own lattice, with a Gaussian smearing of 0.1 eV and no vibrational terms. r²SCAN relaxed the atoms to about 0.025 eV/Å, and ran climbing-image elastic bands to 0.06, at the one k-point (¼, ¼, ¼) and without the program's default test that a top has only one unstable direction. Its energies are single points with a search for lower electronic states, on a shifted 2×2×2 mesh, with a smooth cutoff centred on 510 eV, and are extrapolated to no smearing. PBEsol and RPBE have the same structures, scaled to the host's volume in that functional, with no relaxation or search of their own, so a very low barrier can come out negative. They start from r²SCAN's state, or for a foreign guest from V to Ni afresh, with a moment on it.", "search": "The learned potential PET-MAD-S 1.6 let the guest fall, up to six times, to any lower state that it found within 2 Å or behind a barrier under 0.3 eV. It then pulled it in up to 16 directions until it rested in a well 2 Å or more away, and relaxed up to six of those paths. r²SCAN ran up to four of the lowest. From r²SCAN's start, another learned potential then made bands to up to 32 points around the guest, and r²SCAN ran up to three of the lowest. Where r²SCAN met a lower start, both searches proposed again from there, for up to six rounds in all. r²SCAN's lowest band from the last start that moves the guest 1.8 Å or more is given, with any that ends in a well preferred.", "definitions": "The solution energy is the cell's with the guest, less the host's and that of an atom of the guest's element. Where the host relaxed to a lower state once the guest was taken out, that state is the reference (host_settled_by_eV). The barrier is the path's top over its start, and the top over the element is the sum of those two. Any settling of the glass along the path counts in its top and end. An element's reference is its crystal, relaxed in each functional: hexagonal close-packed Zr. A rate is (kT/h) exp(−barrier/kT), with that prefactor assumed, for a guest that is already at the start. It ignores the hop back, and so is no rate of diffusion. Neighbours lie within 0.45 Å of the sum of the two covalent radii. Charges and volumes are Bader's, and are null where the program warned of unstable basins at or beside the guest, and for Be, whose charges proved erratic. Moments are Hirshfeld's, and in a host that is otherwise no magnet a small one on the cell alone may be an artefact. atoms_near lists those within 3.6 Å of the guest, by their x, y and z from it in Å. band is at the one k-point, and gives each image's distance of the guest from its start in Å, and its energy in eV. Of the other bands, an unfinished one was usually stopped as too high, so its top is no saddle, and one to no well ends under 0.05 eV below its top. band's_warnings are the program's own codes. estimated_change_at_a_relaxed_volume_eV comes from the pressures and the bulk modulus, and isn't included in any value.", "lab_check": "This missed its check. In 16 scored cases in glasses of metals alone, the main method's mean barrier was on average 48% from the measured activation energy of diffusion (Hahn et al., 1987; Dörner and Mehrer, 1991; Sharma et al., 1994; Faupel et al., 2003; Rigoni et al., 2024), and too low in all, where our mark was 20%. So these single hops' barriers and rates shouldn't be taken for those of long-range diffusion. Changes between guests in one glass were off by a mean of 0.18 eV, or 65% of their measured size, and 8 of the 8 over 0.3 eV had the right sign. Ag's mean barrier in CuZr was 32% over a doubtful measurement that we had set aside beforehand. No solution energy was checked.", "known_errors": "Sites differ, so in nitrides and carbides a case's mean solution energy has a standard error of about 0.24 eV (34% of its typical size), and its mean barrier one of 0.23 eV (18%). In other hosts those are 0.16 eV (26%) and 0.18 eV (16%). A missed path leaves a barrier too high, and a missed site leaves a solution energy too high and usually its barrier too low. A settling of the glass that no run exposed counts as binding, and leaves a solution energy too low. The later rounds of the search lowered the first round's top by over 0.1 eV in 161 of 791 voids. In 5% of hops the motion across the top is chiefly the host's, so the barrier of the guest's own step may differ. In 15 cases, a search twice as hard from another seed moved 90 solution energies by a mean of 0.24 eV (31% of their mean size): 22 down and 14 up by over 0.1 eV, and at worst by 2.0. It moved 88 barriers by a mean of 0.29 eV (22% of their mean size): 22 down and 24 up by over 0.1 eV, and at worst by 2.5. It moved those 15 cases' mean barriers by a mean of 0.16 eV (12% of their mean size). Going from the one k-point to the mesh moved 1309 barriers of voids and vacancies by a mean of 0.05 eV (5% of their mean size), and a 3×3×3 mesh then moved 16 voids' barriers by a mean of 0.02 eV (1% of their mean size). VASP's r²SCAN, on the same structures, differed from 23 barriers by a mean of 0.005 eV (0.5% of their mean size). The test of a top's order left 13 voids' barriers unchanged, 12 of them in metallic glasses. Three more, in trial cells of nitrides, gave no comparison, as the repeat found a lower start. No larger cell was tried.", "the_host": {"cells": "3 periodic cells with no surface, chosen from four or five for a low energy and no strong Bragg peak, though so small a cell can be partly ordered or demixed. Learned potentials quenched them from the melt (NEP89, under 1 GPa, at about 7 and 30 K/ps; PET-MAD-S 1.6 at about 50 K/ps). The learned PET-MAD-S 1.6 annealed each briefly and kept whichever of 570 or more local disturbances, swaps of unlike atoms among them, lowered it, and r²SCAN relaxed it to about zero stress. Such a glass can still settle further, and a deposited film can be more porous, less pure or crystalline.", "atoms_in_a_cell": {"Ru": 50, "Zr": 50}, "in_r²SCAN_without_spin": {"density_g_cm3": 8.82, "one_cell's_rough_bulk_modulus_GPa": 170, "states_at_the_Fermi_level_per_eV_and_atom": 0.71}}, "over_the_voids": {"solution_energy_eV": {"count": 6, "mean": {"r²SCAN": 0.06, "PBEsol": -0.08, "RPBE": 0.02}, "r²SCAN's_range": [-0.56, 0.73], "r²SCAN's_standard_error": 0.21, "methods'_agreement_beyond_0.05_eV": {"on_each_member's_sign": {"agree": 5, "disagree": 0, "too_close_to_tell": 1}, "on_each_pair's_order": {"agree": 13, "disagree": 0, "too_close_to_tell": 2}}}, "barrier_eV": {"count": 6, "mean": {"r²SCAN": 1.15, "PBEsol": 1.23, "RPBE": 1.09}, "r²SCAN's_range": [0.58, 1.8], "r²SCAN's_standard_error": 0.22, "methods'_agreement_beyond_0.05_eV": {"on_each_member's_sign": {"agree": 6, "disagree": 0}, "on_each_pair's_order": {"agree": 15, "disagree": 0}}}, "top_over_the_element_eV": {"count": 6, "mean": {"r²SCAN": 1.21, "PBEsol": 1.14, "RPBE": 1.11}, "r²SCAN's_range": [0.82, 1.65], "r²SCAN's_standard_error": 0.12, "methods'_agreement_beyond_0.05_eV": {"on_each_member's_sign": {"agree": 6, "disagree": 0}, "on_each_pair's_order": {"agree": 11, "disagree": 2, "too_close_to_tell": 2}}}}, "voids": [{"cell": 1, "took_the_site_of_a_host_atom": "Ru", "solution_energy_eV": {"r²SCAN": -0.15, "PBEsol": -0.35, "RPBE": -0.21}, "barrier_eV": {"r²SCAN": 1.8, "PBEsol": 1.98, "RPBE": 1.74}, "top_over_the_element_eV": {"r²SCAN": 1.65, "PBEsol": 1.62, "RPBE": 1.53}, "end_over_start_eV": {"r²SCAN": 0.97, "PBEsol": 1.3, "RPBE": 1.11}, "log10_of_the_hop's_rate_per_s": {"100 °C": {"r²SCAN": -11.4, "PBEsol": -13.8, "RPBE": -10.6, "spread": 3.2}, "400 °C": {"r²SCAN": -0.3, "PBEsol": -1.7, "RPBE": 0.1, "spread": 1.8}}, "in_r²SCAN": {"start's_distance_from_the_void_Å": 1.5, "at_the_start": {"neighbours": {"Ru": {"count": 6, "shortest_Å": 2.6, "mean_Å": 2.96}, "Zr": {"count": 8, "shortest_Å": 3.02, "mean_Å": 3.25}}, "charge_e": 1.08, "volume_Å³": 16.0, "moment_μB": 0.0, "atoms_near": "Ru -0.30 -2.37 1.01; Ru -2.36 0.88 -0.88; Ru -0.58 2.80 0.41; Ru 1.74 -0.72 2.26; Zr 2.87 0.93 0.14; Zr 0.91 -2.34 -1.69; Zr -2.16 -2.06 -0.77; Zr 0.89 2.36 -1.81; Zr -2.73 0.06 1.61; Zr 0.69 1.72 2.60; Ru 2.52 -2.11 0.33; Ru 1.24 -0.23 -3.09; Zr -1.37 0.26 -3.30"}, "host_atoms_displaced_over_1_Å_at_the_start": {"Ru": 1}, "rise_in_the_cell's_pressure_on_insertion_GPa": 1.9, "estimated_change_at_a_relaxed_volume_eV": {"solution_energy": -0.12, "barrier": -0.12}, "at_the_top": {"neighbours": {"Ru": {"count": 7, "shortest_Å": 2.57, "mean_Å": 2.9}, "Zr": {"count": 6, "shortest_Å": 2.85, "mean_Å": 3.3}}, "charge_e": 1.1, "volume_Å³": 16.3, "moment_μB": 0.0, "atoms_near": "Ru 2.26 0.75 -0.97; Ru 2.06 -1.26 1.06; Ru -0.93 -1.04 2.27; Zr -2.34 1.15 -1.14; Ru 0.08 -2.86 0.67; Ru 0.24 2.80 -1.14; Ru 0.39 0.97 -2.88; Zr 2.05 1.26 1.96; Zr 1.48 -1.89 -2.05; Ru -1.40 -0.72 -2.99; Zr -1.64 -2.65 -1.38; Zr -2.19 1.21 2.47"}, "moving_most_across_the_top": "Ru, 2.7 Å from the guest", "at_the_end": {"neighbours": {"Ru": {"count": 6, "shortest_Å": 2.48, "mean_Å": 2.82}, "Zr": {"count": 7, "shortest_Å": 2.94, "mean_Å": 3.37}}, "charge_e": 1.13, "volume_Å³": 16.2, "moment_μB": 0.0}, "jump_Å": 3.01, "neighbours_left_behind": 9, "other_atoms_that_moved_over_1_Å": ["Zr 3.3", "Ru 2.3", "Zr 1.7", "Ru 1.1"], "band": [[0.0, 0.0], [0.1, 0.02], [0.2, 0.2], [0.3, 0.36], [1.1, 1.09], [1.9, 1.46], [2.3, 1.62], [2.5, 1.69], [2.7, 1.77], [2.9, 1.41], [3.0, 1.15]], "other_bands'_tops_eV": ["2.20", "2.77 (unfinished)", "3.03 (unfinished)"], "moved_with_spin": false, "rise_in_the_cell's_pressure_from_start_to_top_GPa": 0.76}}, {"cell": 1, "solution_energy_eV": {"r²SCAN": 0.03, "PBEsol": -0.12, "RPBE": 0.0}, "barrier_eV": {"r²SCAN": 0.8, "PBEsol": 1.02, "RPBE": 0.82}, "top_over_the_element_eV": {"r²SCAN": 0.82, "PBEsol": 0.91, "RPBE": 0.83}, "end_over_start_eV": {"r²SCAN": 0.7, "PBEsol": 0.92, "RPBE": 0.77}, "log10_of_the_hop's_rate_per_s": {"100 °C": {"r²SCAN": 2.1, "PBEsol": -0.9, "RPBE": 1.8, "spread": 3.0}, "400 °C": {"r²SCAN": 7.2, "PBEsol": 5.5, "RPBE": 7.0, "spread": 1.7}}, "in_r²SCAN": {"start's_distance_from_the_void_Å": 4.6, "at_the_start": {"neighbours": {"Ru": {"count": 8, "shortest_Å": 2.51, "mean_Å": 2.93}, "Zr": {"count": 5, "shortest_Å": 2.88, "mean_Å": 3.09}}, "charge_e": 1.32, "volume_Å³": 14.2, "moment_μB": 0.0, "atoms_near": "Ru 2.01 -0.10 1.50; Ru -0.64 1.63 -2.10; Ru -2.66 0.65 0.53; Ru 0.55 -2.48 1.33; Zr -2.12 -0.93 -1.72; Ru -0.36 1.56 2.45; Zr 2.14 -1.66 -1.25; Ru -2.08 -2.07 0.73; Zr -1.00 -0.85 2.86; Zr -1.22 2.96 0.13; Ru 0.37 -0.88 -3.10; Zr 2.85 1.50 -0.47; Ru -0.23 -3.08 -1.16"}, "host_atoms_displaced_over_1_Å_at_the_start": {"Zr": 1}, "rise_in_the_cell's_pressure_on_insertion_GPa": 1.83, "estimated_change_at_a_relaxed_volume_eV": {"solution_energy": -0.12, "barrier": -0.07}, "at_the_top": {"neighbours": {"Ru": {"count": 5, "shortest_Å": 2.5, "mean_Å": 2.91}, "Zr": {"count": 7, "shortest_Å": 2.71, "mean_Å": 3.16}}, "charge_e": 0.82, "volume_Å³": 16.7, "moment_μB": 0.0, "atoms_near": "Ru -1.67 0.26 -1.85; Ru 0.90 -1.45 2.04; Ru 1.46 -0.26 -2.24; Zr 2.65 -0.02 0.53; Zr -2.40 1.41 0.73; Zr -2.07 -2.27 -0.44; Zr 0.79 1.53 2.66; Zr 1.26 -2.90 -0.46; Zr 1.35 2.96 -0.27; Ru -1.29 0.19 3.01; Ru -0.37 -2.33 -2.50"}, "moving_most_across_the_top": "the guest", "at_the_end": {"neighbours": {"Ru": {"count": 4, "shortest_Å": 2.4, "mean_Å": 2.78}, "Zr": {"count": 9, "shortest_Å": 2.74, "mean_Å": 3.32}}, "charge_e": 0.83, "volume_Å³": 17.2, "moment_μB": 0.0}, "jump_Å": 2.53, "neighbours_left_behind": 6, "other_atoms_that_moved_over_1_Å": ["Zr 1.4"], "band": [[0.0, 0.0], [0.4, 0.2], [0.9, 0.41], [1.3, 0.63], [1.8, 0.78], [2.1, 0.75], [2.3, 0.7], [2.5, 0.65]], "other_bands'_tops_eV": ["0.78", "1.51 (unfinished)", "1.63 (unfinished)", "1.89 (unfinished)", "3.71 (unfinished)"], "moved_with_spin": false, "rise_in_the_cell's_pressure_from_start_to_top_GPa": 0.5}}, {"cell": 2, "solution_energy_eV": {"r²SCAN": -0.33, "PBEsol": -0.35, "RPBE": -0.34}, "barrier_eV": {"r²SCAN": 1.58, "PBEsol": 1.65, "RPBE": 1.53}, "top_over_the_element_eV": {"r²SCAN": 1.25, "PBEsol": 1.3, "RPBE": 1.2}, "end_over_start_eV": {"r²SCAN": 1.24, "PBEsol": 1.29, "RPBE": 1.18}, "log10_of_the_hop's_rate_per_s": {"100 °C": {"r²SCAN": -8.5, "PBEsol": -9.4, "RPBE": -7.8, "spread": 1.6}, "400 °C": {"r²SCAN": 1.3, "PBEsol": 0.8, "RPBE": 1.7, "spread": 0.9}}, "in_r²SCAN": {"start's_distance_from_the_void_Å": 1.4, "at_the_start": {"neighbours": {"Ru": {"count": 4, "shortest_Å": 2.48, "mean_Å": 2.74}, "Zr": {"count": 9, "shortest_Å": 2.97, "mean_Å": 3.26}}, "charge_e": 0.97, "volume_Å³": 16.6, "moment_μB": 0.0, "atoms_near": "Ru -0.71 2.35 0.34; Ru -2.01 -1.49 -0.85; Ru 0.77 -1.34 2.45; Ru -0.60 -0.71 -2.79; Zr 1.10 -2.74 -0.29; Zr -1.95 0.24 2.46; Zr 0.84 1.69 2.63; Zr 2.33 0.18 -2.26; Zr 1.86 2.66 -0.24; Zr -3.10 0.95 -0.54; Zr 3.06 -0.48 1.20; Zr -0.20 1.97 -2.81; Zr -1.31 -2.81 1.49"}, "host_atoms_displaced_over_1_Å_at_the_start": {"Ru": 1, "Zr": 1}, "rise_in_the_cell's_pressure_on_insertion_GPa": 2.42, "estimated_change_at_a_relaxed_volume_eV": {"solution_energy": -0.2, "barrier": -0.07}, "at_the_top": {"neighbours": {"Ru": {"count": 5, "shortest_Å": 2.41, "mean_Å": 2.84}, "Zr": {"count": 7, "shortest_Å": 2.99, "mean_Å": 3.26}}, "charge_e": 0.94, "volume_Å³": 16.6, "moment_μB": 0.0, "atoms_near": "Ru 0.14 2.11 -1.16; Ru -1.53 -1.31 -1.61; Ru 1.48 -1.24 1.78; Zr -0.93 -2.71 0.87; Zr 1.45 2.07 1.66; Zr 1.54 -2.44 -1.02; Zr -1.66 0.98 2.45; Zr -2.58 1.17 -1.50; Ru -3.05 -0.78 0.66; Ru -0.07 -0.31 -3.35"}, "moving_most_across_the_top": "the guest", "at_the_end": {"neighbours": {"Ru": {"count": 6, "shortest_Å": 2.51, "mean_Å": 2.82}, "Zr": {"count": 7, "shortest_Å": 2.89, "mean_Å": 3.28}}, "charge_e": 1.16, "volume_Å³": 15.0, "moment_μB": 0.0}, "jump_Å": 1.98, "neighbours_left_behind": 5, "other_atoms_that_moved_over_1_Å": ["Zr 1.9", "Ru 1.4", "Ru 1.3", "Ru 1.2"], "band": [[0.0, 0.0], [0.0, 0.1], [0.2, 0.63], [0.5, 1.27], [0.9, 1.56], [1.2, 1.53], [1.5, 1.44], [1.7, 1.43], [1.8, 1.44], [1.9, 1.3], [2.0, 1.19]], "other_bands'_tops_eV": ["1.62", "2.04 (unfinished)", "2.54 (unfinished)"], "moved_with_spin": false, "rise_in_the_cell's_pressure_from_start_to_top_GPa": 0.4}}, {"cell": 2, "took_the_site_of_a_host_atom": "Zr", "solution_energy_eV": {"r²SCAN": 0.62, "PBEsol": 0.49, "RPBE": 0.53}, "barrier_eV": {"r²SCAN": 0.67, "PBEsol": 0.81, "RPBE": 0.68}, "top_over_the_element_eV": {"r²SCAN": 1.28, "PBEsol": 1.3, "RPBE": 1.21}, "end_over_start_eV": {"r²SCAN": -0.2, "PBEsol": -0.19, "RPBE": -0.15}, "log10_of_the_hop's_rate_per_s": {"100 °C": {"r²SCAN": 3.9, "PBEsol": 2.0, "RPBE": 3.7, "spread": 1.9}, "400 °C": {"r²SCAN": 8.2, "PBEsol": 7.1, "RPBE": 8.1, "spread": 1.1}}, "in_r²SCAN": {"start's_distance_from_the_void_Å": 1.4, "at_the_start": {"neighbours": {"Ru": {"count": 5, "shortest_Å": 2.72, "mean_Å": 2.99}, "Zr": {"count": 8, "shortest_Å": 2.95, "mean_Å": 3.25}}, "charge_e": 0.99, "volume_Å³": 17.3, "moment_μB": 0.0, "atoms_near": "Ru 0.66 2.56 0.61; Ru -2.65 -0.64 -0.37; Ru -0.05 -1.26 2.63; Zr 1.27 -2.66 0.09; Zr -1.75 1.59 1.81; Ru 1.54 1.03 2.36; Zr -0.46 -0.39 -3.06; Zr 0.30 2.39 -2.00; Zr 2.90 1.25 -0.33; Zr -1.84 -2.49 1.22; Ru 1.99 0.46 -2.91"}, "host_atoms_displaced_over_1_Å_at_the_start": {"Ru": 1, "Zr": 1}, "rise_in_the_cell's_pressure_on_insertion_GPa": 2.11, "estimated_change_at_a_relaxed_volume_eV": {"solution_energy": -0.15, "barrier": -0.11}, "at_the_top": {"neighbours": {"Ru": {"count": 4, "shortest_Å": 2.43, "mean_Å": 2.75}, "Zr": {"count": 8, "shortest_Å": 2.84, "mean_Å": 3.3}}, "charge_e": 0.9, "volume_Å³": 16.9, "moment_μB": 0.0, "atoms_near": "Ru 0.44 2.37 0.32; Ru 0.20 -1.95 1.62; Zr -2.43 1.38 0.51; Zr 1.14 -2.32 -1.26; Ru 2.08 0.72 2.00; Zr 2.72 0.87 -1.04; Ru -2.59 -0.79 -1.41; Zr -1.92 -2.69 0.16; Zr 0.10 2.31 -2.48; Zr 2.84 -1.54 1.15"}, "moving_most_across_the_top": "the guest", "at_the_end": {"neighbours": {"Ru": {"count": 5, "shortest_Å": 2.41, "mean_Å": 2.78}, "Zr": {"count": 7, "shortest_Å": 2.99, "mean_Å": 3.15}}, "charge_e": 0.97, "volume_Å³": 15.1, "moment_μB": 0.0}, "jump_Å": 2.6, "neighbours_left_behind": 6, "other_atoms_that_moved_over_1_Å": ["Zr 2.2", "Ru 2.0", "Zr 1.2"], "band": [[0.0, 0.0], [0.2, 0.18], [0.2, 0.35], [0.6, 0.61], [1.0, 0.8], [1.5, 0.77], [2.0, 0.5], [2.4, 0.31], [2.5, 0.35], [2.5, 0.12], [2.6, -0.33]], "other_bands'_tops_eV": ["1.35", "1.35", "1.19 (unfinished)", "1.60 (unfinished)"], "proposed_paths_that_gave_no_band": 2, "moved_with_spin": false, "rise_in_the_cell's_pressure_from_start_to_top_GPa": 0.67}}, {"cell": 3, "took_the_site_of_a_host_atom": "Zr", "solution_energy_eV": {"r²SCAN": -0.56, "PBEsol": -0.68, "RPBE": -0.48}, "barrier_eV": {"r²SCAN": 1.48, "PBEsol": 1.4, "RPBE": 1.32}, "top_over_the_element_eV": {"r²SCAN": 0.91, "PBEsol": 0.72, "RPBE": 0.84}, "end_over_start_eV": {"PBEsol": 0.83, "RPBE": 0.71}, "log10_of_the_hop's_rate_per_s": {"100 °C": {"r²SCAN": -7.1, "PBEsol": -6.1, "RPBE": -4.9, "spread": 2.2}, "400 °C": {"r²SCAN": 2.1, "PBEsol": 2.6, "RPBE": 3.3, "spread": 1.2}}, "in_r²SCAN": {"start's_distance_from_the_void_Å": 2.2, "at_the_start": {"neighbours": {"Ru": {"count": 7, "shortest_Å": 2.6, "mean_Å": 2.81}, "Zr": {"count": 8, "shortest_Å": 3.12, "mean_Å": 3.6}}, "charge_e": 1.43, "volume_Å³": 14.4, "moment_μB": 0.0, "atoms_near": "Ru -0.49 -1.90 1.70; Ru -2.09 1.60 0.29; Ru 2.20 0.74 -1.32; Ru 2.09 -0.53 1.72; Ru -2.30 -0.50 -1.60; Ru 0.77 2.74 0.54; Zr -0.66 -2.95 -0.74; Zr -0.69 2.63 -1.68; Ru 1.98 -2.59 0.01; Zr -2.49 0.14 2.46"}, "host_atoms_displaced_over_1_Å_at_the_start": {"Ru": 8, "Zr": 6}, "rise_in_the_cell's_pressure_on_insertion_GPa": 1.49, "estimated_change_at_a_relaxed_volume_eV": {"solution_energy": -0.08, "barrier": -0.03}, "at_the_top": {"neighbours": {"Ru": {"count": 6, "shortest_Å": 2.45, "mean_Å": 2.82}, "Zr": {"count": 8, "shortest_Å": 2.98, "mean_Å": 3.39}}, "charge_e": 1.24, "volume_Å³": 14.8, "moment_μB": 0.0, "atoms_near": "Ru -0.55 -1.17 -2.08; Ru 1.94 0.67 1.45; Ru -1.75 1.47 -1.51; Ru -2.52 -0.04 1.14; Ru 1.31 -1.98 1.76; Zr -0.54 0.03 2.93; Zr 1.49 2.42 -1.08; Zr -1.42 -2.75 0.96; Zr 1.33 -2.90 -0.62; Zr -2.98 -0.91 -1.49; Ru 3.38 0.31 -0.80; Zr -2.00 2.73 1.00"}, "moving_most_across_the_top": "Zr, 3.3 Å from the guest", "at_the_end": {"neighbours": {"Ru": {"count": 6, "shortest_Å": 2.53, "mean_Å": 2.91}, "Zr": {"count": 8, "shortest_Å": 2.95, "mean_Å": 3.26}}, "charge_e": 1.15, "volume_Å³": 15.1, "moment_μB": 0.0}, "jump_Å": 2.6, "neighbours_left_behind": 8, "other_atoms_that_moved_over_1_Å": ["Ru 2.4", "Zr 1.7"], "band": [[0.0, 0.0], [0.7, 0.92], [0.7, 0.97], [1.3, 0.98], [2.0, 1.37], [2.4, 1.31], [2.6, 0.67]], "other_bands'_tops_eV": ["1.82", "2.01", "2.33 (unfinished)"], "moved_with_spin": false, "rise_in_the_cell's_pressure_from_start_to_top_GPa": 0.28}}, {"cell": 3, "took_the_site_of_a_host_atom": "Zr", "doubts": ["Some of these results are doubtful; see the notes after them."], "solution_energy_eV": {"r²SCAN": 0.73, "PBEsol": 0.51, "RPBE": 0.63}, "barrier_eV": {"r²SCAN": 0.58, "PBEsol": 0.5, "RPBE": 0.45}, "top_over_the_element_eV": {"r²SCAN": 1.32, "PBEsol": 1.0, "RPBE": 1.08}, "end_over_start_eV": {"r²SCAN": -0.28, "PBEsol": -0.2, "RPBE": -0.21}, "log10_of_the_hop's_rate_per_s": {"100 °C": {"r²SCAN": 5.0, "PBEsol": 6.2, "RPBE": 6.8, "spread": 1.8}, "400 °C": {"r²SCAN": 8.8, "PBEsol": 9.4, "RPBE": 9.8, "spread": 1.0}}, "in_r²SCAN": {"start's_distance_from_the_void_Å": 2.1, "at_the_start": {"neighbours": {"Ru": {"count": 6, "shortest_Å": 2.6, "mean_Å": 2.93}, "Zr": {"count": 7, "shortest_Å": 2.99, "mean_Å": 3.25}}, "charge_e": 1.19, "volume_Å³": 15.7, "moment_μB": 0.0, "atoms_near": "Ru -2.42 0.86 -0.41; Ru -1.50 0.30 2.33; Ru 2.47 0.95 0.92; Ru -0.01 -2.75 -1.03; Zr -2.09 -1.95 0.89; Zr -0.62 1.37 -2.59; Zr 2.10 -2.10 0.50; Ru -1.73 -1.14 -2.24; Zr 2.63 0.13 -1.85; Zr 0.76 1.23 2.89; Zr -0.46 3.30 0.40; Ru 1.68 2.50 -1.57"}, "host_atoms_displaced_over_1_Å_at_the_start": {"Ru": 2, "Zr": 1}, "rise_in_the_cell's_pressure_on_insertion_GPa": 1.67, "estimated_change_at_a_relaxed_volume_eV": {"solution_energy": -0.1, "barrier": 0.01}, "at_the_top": {"neighbours": {"Ru": {"count": 6, "shortest_Å": 2.52, "mean_Å": 2.92}, "Zr": {"count": 8, "shortest_Å": 3.02, "mean_Å": 3.35}}, "charge_e": 1.18, "volume_Å³": 15.6, "moment_μB": 0.0, "atoms_near": "Ru -1.23 -0.76 -2.06; Ru -2.34 1.07 0.80; Ru 1.50 2.23 -0.17; Zr 1.98 0.53 2.22; Ru -0.78 -3.00 -0.02; Ru 2.73 -1.47 0.04; Zr 1.13 -2.33 -1.80; Zr -1.31 -1.58 2.39; Zr -0.78 1.67 2.61; Zr 1.57 0.79 -2.71; Ru 1.44 -2.08 2.26; Zr -3.31 -1.17 -0.34; Zr -1.14 3.34 -0.61"}, "moving_most_across_the_top": "Ru, 6.9 Å from the guest", "at_the_end": {"neighbours": {"Ru": {"count": 6, "shortest_Å": 2.51, "mean_Å": 2.84}, "Zr": {"count": 7, "shortest_Å": 2.86, "mean_Å": 3.17}}, "charge_e": 1.09, "volume_Å³": 14.8, "moment_μB": 0.0}, "jump_Å": 2.18, "neighbours_left_behind": 5, "other_atoms_that_moved_over_1_Å": ["Ru 2.9", "Zr 2.3", "Ru 1.4", "Zr 1.3", "Zr 1.1", "Ru 1.0"], "band": [[0.0, 0.0], [0.2, 0.18], [0.4, 0.44], [0.8, 0.14], [1.3, 0.06], [1.5, 0.46], [1.7], [1.8, 0.64], [2.0, 0.57], [2.2, 0.05], [2.2, -0.14]], "band's_warnings": ["neb_end_point"], "other_bands'_tops_eV": ["1.10", "2.50 (unfinished)"], "moved_with_spin": false, "rise_in_the_cell's_pressure_from_start_to_top_GPa": -0.05}, "notes_on_the_results": {"doubts": ["The motion across the top is chiefly that of other atoms, so the barrier of the hopping atom's own step may differ."]}}], "run_times": ["a search for paths on the learned potential PET-MAD-S 1.6 (101 atoms): 4,650 s on 16 vCPUs (AMD EPYC).", "r²SCAN relaxations and elastic bands in our DFT code, for a guest in a void, 12 runs (101 atoms): 36 to 156 s each on one H100.", "searches for saddles and their ends with a learned potential, and not DFT, 6 runs (101 atoms): 15 to 39 s each on one shared H100.", "searches for lower electronic states, and single points in r²SCAN, PBEsol and RPBE, in our DFT code, 7 runs (100 to 101 atoms): 48 to 128 s each on one H100.", "r²SCAN relaxation of an element's crystal in our DFT code (2 atoms): 12 s on 8 vCPUs (AMD EPYC).", "PBEsol relaxation of an element's crystal in our DFT code (2 atoms): 8 s on 8 vCPUs (AMD EPYC).", "RPBE relaxation of an element's crystal in our DFT code (2 atoms): 9 s on 8 vCPUs (AMD EPYC).", "searches for lower electronic states, and single points in r²SCAN, PBEsol and RPBE, in our DFT code, 2 runs (100 atoms): 42 to 43 s each on one H200."]}